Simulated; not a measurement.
{"formula": "La2Zr2O7", "space_group": "Fd-3m", "property": "relaxed structure and ground state", "method": {"name": "LAK", "program": "VASP 6.6.1", "in_general": "The crystal is relaxed with density functional theory in VASP, a plane-wave PAW code, using LAK, a meta-GGA functional, with spin. DFT starts from a learned potential's guess (PET-MAD or PET-OMat) where that lies near the starting structure, and from the starting structure too where the guess goes far. A few collinear magnetic orders are tried wherever a moment survives, and the relaxation keeps the starting symmetry unless such an order lowers it. All this is at 0 K, for perfectly ordered crystals, without zero-point energy, spin–orbit coupling, a Hubbard U or long-range dispersion forces. VASP gives the energies, forces and stresses, and our own optimiser moves the atoms and the cell, with the stress corrected for the finite cutoff."}, "structure": {"origin_choice": 2, "cell": {"a": 10.909}, "sites": [["La", "16c", 0, 0, 0], ["Zr", "16d", 0.5, 0.5, 0.5], ["O", "8a", 0.125, 0.125, 0.125], ["O", "48f", 0.4191, 0.125, 0.125]], "relaxed_in": "LAK", "starting_structure": "a measured one from the Crystallography Open Database", "before_relaxation": {"space_group": "Fd-3m", "origin_choice": 2, "cell": {"a": 10.786}, "sites": [["La", "16c", 0, 0, 0], ["Zr", "16d", 0.5, 0.5, 0.5], ["O", "8a", 0.125, 0.125, 0.125], ["O", "48f", 0.42, 0.125, 0.125]]}}, "values": {"volume_Å3_per_atom": 14.75, "density_g_per_cm3": 5.86, "formation_energy_eV_per_atom": -3.827, "band_gap_eV": 4.66, "least_direct_gap_eV": 4.66, "magnetic_order": "none"}, "measured": ["Measured at an unlisted temperature: a = 10.786 Å (Deiseroth and Müller-Buschbaum, Zeitschrift für anorganische und allgemeine Chemie, 1970; COD 2002248). The relaxed volume is 3.5% larger. In the measured cell, the relaxed fractional coordinates put every atom within 0.01 Å of its measured place."], "notes_on_the_results": {"notes": ["Relaxed La₂Zr₂O₇: space group Fd-3m, 22 atoms in the primitive cell, 14.75 Å³ per atom, 5.86 g/cm³", "Neighbours: La has 8 O (2 at 2.36 and 6 at 2.67 Å, the nearest two 180° apart). Zr has 6 O at 2.12 Å [ZrO₆ octahedron, angles 83 to 97°]. O1 has 4 La at 2.36 Å. O2 has 2 Zr at 2.12 Å (131° apart) and 2 La at 2.67 Å. The shortest La–La distance is 3.86 Å, La–Zr 3.86 Å and Zr–Zr 3.86 Å.", "Formation energy: −3.827 eV per atom, from double hcp La (space group P6_3/mmc, antiferromagnetic in LAK, unlike the real metal), hcp Zr (space group P6_3/mmc) and O₂ molecules.", "Magnetism: no moments survive from a start with parallel spins.", "Band gap (LAK): 4.66 eV, direct, at Γ. The valence bands are as high at X, to within 0.01 eV."]}, "run_times": {"this_calculation": ["VASP, LAK single point, 2 runs (22 atoms): 6.8 min (16 k-points, spin-polarised, light settings) and 9.1 min (4×4×4 k-mesh) on 4 vCPUs (Intel Xeon).", "The learned potential PET-OMat, finite-difference Hessian to precondition DFT's relaxation (22 atoms): 8 s on 4 vCPUs (Intel Xeon).", "VASP, LAK relaxation (22 atoms, 16 k-points, 4 steps): 10 min on 4 vCPUs (Intel Xeon).", "VASP, LAK single point with band energies (22 atoms, 3×3×3 k-mesh, bands at 25 k-points): 16 min on 4 vCPUs (Intel Xeon).", "Together these used 2.8 vCPU-hours."]}}